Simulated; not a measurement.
{"formula": "CaMg14NiO16", "space_group": "Pmmm", "property": "effective masses", "method": {"name": "r²SCAN+U without spin–orbit coupling or phonons, as the bare bands' conductivity masses, averaged over each edge's carriers at 300 K", "program": "The DFT code and BoltzTraP2 26.3.1"}, "notes": ["A carrier's mass is the harmonic mean over directions.", "The distance to the next band is the least at one k-point, among the states within 0.1 eV of the edge.", "The moments are held in their order, which a real crystal may have lost at 300 K. Another order, even of nearly the same energy, can halve or double a heavy mass.", "Values are capped at 50 mₑ. A heavier mass is only rough, and the interpolation's noise can make it far too light.", "The calculated cell is nearly 32 copies of a smaller one. That folds the bands, so the next band can be the same one, brought from another wavevector.", "These masses can depend strongly on the U, and with the same U two codes differed by a quarter in one of our tests. Real carriers in such a crystal may hop as small polarons, which are left out.", "The remaining notes are on the crystal's structure and ground state.", "In our tests on oxides of divalent Mn or Ni, the gap in r²SCAN with a U was mostly too narrow, by up to 1.8 eV.", "r²SCAN+U can choose the wrong magnetic order, or give one to a crystal that really has none."], "caution": "Some of these results are doubtful; see the notes after them.", "structure": {"cell": {"a": 4.269, "b": 8.483, "c": 8.49}, "sites": [["Ca", "1a", 0, 0, 0], ["Mg", "1c", 0, 0, 0.5], ["Mg", "1g", 0, 0.5, 0.5], ["Mg", "2o", 0.5, 0.2567, 0], ["Mg", "2p", 0.5, 0.251, 0.5], ["Mg", "2s", 0.5, 0, 0.2556], ["Mg", "2t", 0.5, 0.5, 0.2494], ["Mg", "4u", 0, 0.2538, 0.2529], ["Ni", "1e", 0, 0.5, 0], ["O", "1b", 0.5, 0, 0], ["O", "1d", 0.5, 0, 0.5], ["O", "1f", 0.5, 0.5, 0], ["O", "1h", 0.5, 0.5, 0.5], ["O", "2m", 0, 0.2627, 0], ["O", "2n", 0, 0.2528, 0.5], ["O", "2q", 0, 0, 0.2637], ["O", "2r", 0, 0.5, 0.2537], ["O", "4v", 0.5, 0.2504, 0.2496]], "relaxed_in": "r²SCAN+U (U = 2.4 eV on Ni)", "starting_structure": "a calculated one from the Materials Project"}, "values": {"electron_mass_mₑ": 44, "electron_masses_by_direction_mₑ": {"along a": 24, "along c": 38, "along b": "over 50"}, "electron_density_of_states_mass_mₑ": 13, "effective_density_of_conduction_states_at_300_K_per_cm3": 1.1e+21, "distance_to_the_next_conduction_band_of_its_spin_eV": 0.25, "hole_mass_mₑ": 8.8, "hole_masses_by_direction_mₑ": {"along a": 3.6, "along b": 18, "along c": "over 50"}, "hole_density_of_states_mass_mₑ": 8.5, "effective_density_of_valence_states_at_300_K_per_cm3": 6.2e+20, "distance_to_the_next_valence_band_of_its_spin_eV": 0.37}, "ground_state": {"method": "r²SCAN+U", "program": "dft", "energy_above_hull_meV_per_atom": 37, "magnetic_order": "antiferromagnetic"}, "notes_on_the_results": {"notes": ["Electrons: 23.9 mₑ along a, 38.3 along c and 3200 along b, with a harmonic mean of 44.0. Their density-of-states mass, with all bands and valleys, is 12.7 mₑ. At the edge's own wavevector, the next band of its spin lies 0.34 eV higher. Among the states within 0.1 eV of the edge, that vertical distance falls to about 0.25 eV.", "Holes: 3.61 mₑ along a, 17.7 along b and 160 along c, with a harmonic mean of 8.83. Their density-of-states mass, with all bands and valleys, is 8.49 mₑ. At the edge's own wavevector, the next band of its spin lies 0.50 eV lower. Among the states within 0.1 eV of the edge, that vertical distance falls to about 0.37 eV."], "on_the_method": {"known_error": "We have no test on magnets or on bands as narrow as its electrons' and holes', whose masses depend strongly on the functional and the U, and whose real carriers often hop as small polarons."}}, "run_times": {"this_property": ["r²SCAN+U single point with band energies, 7 runs (64 atoms, 72 k-points, spin-polarised): from 34 s (bands at 1 k-point) to 3.9 min (bands at 160 k-points) on 16 vCPUs (AMD EPYC), summing to 17 min.", "BoltzTraP2, band interpolation and Boltzmann transport (64 atoms, 8 bands, 104 irreducible k-points): 4 s on 4 vCPUs (AMD EPYC).", "Together these used 4.5 vCPU-hours."]}}